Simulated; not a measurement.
{"formula": "ScCu2Ga", "space_group": "P6_3/mmc", "property": "plasma frequency and Fermi velocity", "method": {"name": "r²SCAN", "program": "The DFT code and BoltzTraP2 26.3.1", "known_error": "In our tests on 28 metals, its plasma frequencies missed the measured ones by 13% in the median and were mostly too high, most of all in the magnets Fe and FeSn, at 1.7 and 2.6 times the measured."}, "notes": ["BoltzTraP2 interpolated the bands from 150 irreducible k-points. The sums over the Fermi surface are at 300 K, without spin–orbit coupling. The plasma frequency is Drude's, unscreened. All electrons are taken to have one mean free path λ, which isn't calculated. Correlations that make electrons heavier are left out."], "structure": {"cell": {"a": 4.169, "c": 8.024}, "sites": [["Sc", "2c", "1/3", "2/3", 0.25], ["Cu", "4f", "1/3", "2/3", 0.5866], ["Ga", "2a", 0, 0, 0]], "relaxed_in": "r²SCAN", "starting_structure": "a calculated one from the Alexandria database"}, "values": {"plasma_frequency_eV": 4.6, "rms_fermi_velocity_1e5_m_per_s": 4.71, "resistivity_times_mean_free_path_1e-16_ohm_m2": 12.2, "lowest_plasma_frequency_eV": 3.56, "highest_plasma_frequency_eV": 5.04, "resistivity_times_mean_free_path_along_best_axis_1e-16_ohm_m2": 10.8, "resistivity_times_mean_free_path_along_worst_axis_1e-16_ohm_m2": 16.5}, "ground_state": {"method": "r²SCAN", "program": "dft", "energy_above_hull_meV_per_atom": 18, "magnetic_order": "none"}, "notes_on_the_results": {"notes": ["The plasma frequency is 5.04 eV in the ab plane and 3.56 along c, with a root mean square of 4.60. On their own k-mesh, these sums have 0.55 states per eV and atom at the Fermi level.", "The resistivity times λ is 10.8 × 10⁻¹⁶ Ω m² in the ab plane and 16.5 along c, with a harmonic mean of 12.2."]}, "run_times": {"this_property": ["r²SCAN single point with band energies, 2 runs (8 atoms, 500 k-points): 14 s (bands at 64 k-points) and 21 s (bands at 150 k-points) on 4 vCPUs (AMD EPYC).", "r²SCAN single point with band energies (8 atoms, 500 k-points, bands at 320 k-points): 11 s on 16 vCPUs (AMD EPYC).", "BoltzTraP2, band interpolation and Boltzmann transport, 2 runs (8 atoms, 6 bands): 7 s (64 irreducible k-points) and 7 s (150 irreducible k-points) on 4 vCPUs (AMD EPYC).", "Together these used 6.2 vCPU-minutes."]}}